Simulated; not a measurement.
{"formula": "SnGeSiO6", "space_group": "P312", "property": "large polarons", "method": {"name": "r²SCAN, by Fröhlich's model and Feynman's solution of it, from the band masses, the Born charges and the vibrations at Γ", "program": "dft", "known_error": "In our tests on six simple semiconductors and halides, the electrons' coupling lay within 20% of the value that follows from measurements in five (listed by Devreese, arXiv:cond-mat/0004497) and was half of it in CuCl (whose measured phonon we took from memory), and holes, edges of d or f bands and compounds of Pb, Bi or Po weren't tested."}, "notes": ["Spin–orbit coupling is left out. Where an edge is made of the levels of Sn, other than s levels, it can change that carrier's mass severalfold, and the other values change with the mass.", "Masses are in electron masses, at the polar phonons' energy from each band edge, and α is the Fröhlich coupling. The model leaves out short-range forces, which can trap a carrier whatever its α.", "Here k is in the reciprocal vectors of the cell that is given.", "The remaining notes are on the crystal's structure and ground state.", "The gap in r²SCAN is typically 20 to 30% too narrow, by our tests."], "structure": {"cell": {"a": 4.762, "c": 4.398}, "sites": [["Sn", "1a", 0, 0, 0], ["Ge", "1d", "1/3", "2/3", 0.5], ["Si", "1f", "2/3", "1/3", 0.5], ["O", "6l", 0.3647, 0.0139, 0.7259]], "relaxed_in": "r²SCAN", "starting_structure": "a calculated one from the Alexandria database"}, "values": {"electron_frohlich_coupling": 1.2, "electron_polaron_binding_meV": 105, "electron_polaron_mass_m_e": 0.36, "hole_frohlich_coupling": null, "hole_polaron_binding_meV": null, "hole_polaron_mass_m_e": null, "mean_longitudinal_polar_phonon_meV": 86}, "ground_state": {"method": "r²SCAN", "program": "dft", "energy_above_hull_meV_per_atom": 63, "magnetic_order": "none"}, "notes_on_the_results": {"notes": ["ε∞ is 3.84 and ε₀ is 11.5, and 1/ε∞ − 1/ε₀, as a mean over directions, is 0.173. The longitudinal polar modes that screen most lie between 35 and 106 meV.", "Electrons, at Γ: the conductivity mass is 0.29, and α uses ⟨√m⟩² = 0.29. Summed over the polar modes, α is 1.20, and with a mean phonon of 86 meV the length √(ħ/2mω) is 12.4 Å. The polaron is bound by 105 meV, and its mass is 0.36.", "Holes, at M: the conductivity mass is 3.0, and α uses ⟨√m⟩² = 4.6. Summed over the polar modes, α is 4.67, and with a mean phonon of 87 meV the length √(ħ/2mω) is 3.1 Å. The polaron is bound by 437 meV, and its mass is 18. With the band's anisotropy, the coupling is taken to add to the polaron's mass as α = 5.79 would in a round band. By direction and band, the masses run from about 1.8 to 18 or more, so one mass stands for them only roughly. The polaron's mass is unsure, since at so strong a coupling it rises steeply with any error in α, and the carrier may trap itself. None of these numbers for the holes counts as a value, since in r²SCAN another valley at a point near k = (0.25, 0, 0), or a flat stretch of the band, lies within 0.05 eV of their edge, and the model leaves that out."]}, "run_times": {"this_property": ["r²SCAN DFPT Γ-point phonons, permittivity and Born charges with their ground state (9 atoms, 150 k-points, further k-points of its own for the field's response): 43 s on 16 vCPUs (Intel Xeon).", "r²SCAN single point with band energies, 5 runs (9 atoms, 150 k-points): from 8 s (bands at 24 k-points) to 20 s (bands at 98 k-points) on 4 vCPUs (Intel Xeon), summing to 72 s.", "Together these used 16 vCPU-minutes."]}}